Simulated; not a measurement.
{"formula": "BiZnF5", "space_group": "P2_1/c", "property": "refractive index and optical absorption", "method": {"name": "r²SCAN by independent particles, moved to HSE06's gap, without excitons, local fields, phonons or spin–orbit coupling", "program": "dft", "known_error": "In our tests on 54 crystals with direct gaps over 1.2 eV, it missed the refractive index measured below the gap by 3% on average, while Abbe numbers were about a quarter too high, and absorption near the edge was often only half the measured."}, "notes": ["If p, d or f levels of Bi form a band edge, spin–orbit coupling mixes them, which can brighten a weak or forbidden transition, though not one that parity forbids, and can shrink the spread between polarisations.", "The onsets share the error of HSE06's gap. In our tests on 56 compounds of Tl, Pb or Bi, HSE06 without spin–orbit coupling missed the measured gap by 0.5 eV on average, and was usually too wide.", "The remaining notes are on the crystal's structure and ground state.", "Without spin–orbit coupling, the gap in r²SCAN of a compound of Pb, Bi or Po can be far wider than the real one, as it is in PbTe and Bi₂Te₃.", "With spin–orbit coupling a gap in r²SCAN is usually too narrow, so it needn't be nearer the real one than the gap without."], "caution": "Some of these results are doubtful; see the notes after them.", "values": {"refractive_index_at_long_wavelengths": 1.64, "electronic_permittivity": 2.7, "refractive_index_at_589_nm": 1.66, "refractive_index_at_589_nm_by_polarisation": {"at 32° from c": 1.65, "along b": 1.66, "at 37° from a": 1.68}, "birefringence_at_long_wavelengths": 0.033, "birefringence_at_589_nm": 0.034, "abbe_number": 48, "onset_of_direct_absorption_at_1_per_μm_eV": 6.43, "onset_above_band_gap_eV": 0.49, "onset_of_direct_absorption_at_10_per_μm_eV": 6.79, "direct_absorption_at_589_nm_per_μm": 0, "efficiency_of_an_ideal_solar_cell_0.5_μm_thick_by_direct_absorption_percent": 0.0}, "structure": {"cell": {"a": 4.919, "b": 9.944, "c": 8.16, "beta": 94.99}, "sites": [["Bi", "4e", 0.0475, 0.2428, 0.4013], ["Zn", "4e", 0.4491, 0.5096, 0.3001], ["F", "4e", 0.1291, 0.6321, 0.33], ["F", "4e", 0.2317, 0.1543, 0.6974], ["F", "4e", 0.228, 0.6039, 0.7029], ["F", "4e", 0.3401, 0.1038, 1.0011], ["F", "4e", 0.4475, 0.1287, 0.3755]], "relaxed_in": "r²SCAN", "starting_structure": "a calculated one from the Alexandria database"}, "ground_state": {"method": "r²SCAN", "program": "dft", "energy_above_hull_meV_per_atom": 63, "magnetic_order": "none"}, "notes_on_the_results": {"notes": ["Every transition is moved up by 1.19 eV, which makes the least direct gap 6.11 eV, as in HSE06. The band gap in HSE06 is 5.94 eV, and without phonons nothing is absorbed between the two.", "The transition across r²SCAN's least direct gap, at Γ, is forbidden or nearly so: its Kane energy 2|p|²/m is under 0.01 eV. The first transition at that point whose mean Kane energy is 1 eV or more lies 1.06 eV higher.", "Direct absorption that is under 1 per μm, but can still matter in a thick piece, begins at the least direct gap of 6.11 eV.", "Some polarisation reaches 1 per μm at 6.42 eV, and at 6.74 eV all of them do, a spread of 0.32 eV. The first polarisation lies along b and the last along c, 90° apart.", "Up to 13 eV, the mean ε₂, smoothed by 0.1 eV, has a peak of 3.6 at 8.9 eV.", "Spin–orbit coupling, which is left out, narrows the least direct gap by 0.46 eV, and may move the onsets by as much."]}, "run_times": {"this_property": ["HSE06 single point with band energies (28 atoms, 16 k-points, bands at 4 k-points): 41 s on 16 vCPUs (Intel Xeon).", "r²SCAN single point with independent-particle optics (28 atoms, 54 k-points, 209 bands, k·p interpolation between the k-points): 60 s on 16 vCPUs (Intel Xeon).", "r²SCAN single point with independent-particle optics (28 atoms, 54 k-points, 1 k-point for the optics, 54 empty bands): 27 s on 16 vCPUs (Intel Xeon).", "Together these used 34 vCPU-minutes."]}}